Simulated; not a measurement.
{"formula": "ScSi2", "space_group": "I4_1/amd", "property": "Bader charges", "method": {"name": "r²SCAN, with Bader's analysis of the density", "program": "our DFT code", "known_error": "In our tests on over 100 crystals, our DFT code's and VASP's mean charges of an element differed by 0.01 e in the median, and by about 0.3 e at most, in perchlorates, where our DFT code's match a calculation with all the electrons."}, "notes": ["Sites are numbered by element in the order of the structure's list, and are given only where an element's atoms differ by 0.05 e or more.", "A Bader charge is not an oxidation state: in a salt it's usually smaller, and in an alloy it also counts how the atoms share the space.", "Our own script averages the atoms' charges, and gives any maximum of the density on a bond between two like atoms of a non-metal or metalloid to those atoms.", "Electrons between the atoms, as in an electride, count as an atom's unless the density has a maximum there."], "structure": {"origin_choice": 2, "cell": {"a": 3.695, "c": 29.663}, "sites": [["Sc", "8e", 0, 0.25, 0.0519], ["Si", "4a", 0, 0.75, 0.125], ["Si", "4b", 0, 0.25, 0.375], ["Si", "8e", 0, 0.25, 0.2253]], "relaxed_in": "r²SCAN", "starting_structure": "a calculated one from the Alexandria database"}, "values": {"mean_charges_e": {"Sc": 1.48, "Si": -0.74}, "charges_of_unlike_sites_e": {"Si1": -0.56, "Si2": -0.6, "Si3": -0.91}, "mean_basin_volumes_Å3": {"Sc": 10.6, "Si": 20.0}}, "ground_state": {"method": "r²SCAN", "program": "our DFT code", "energy_above_hull_meV_per_atom": 76, "magnetic_order": "none"}, "run_times": {"this_property": ["Our DFT code, r²SCAN single point with Bader charges (12 atoms, 484 k-points): 17 s on 4 vCPUs (AMD EPYC)."]}}